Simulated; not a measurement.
{"formula": "MgPdSn", "space_group": "P-62m", "property": "Mössbauer parameters", "of": {"nucleus": "119Sn"}, "method": {"name": "r²SCAN", "program": "dft", "known_error": "In our tests its isomer shifts missed 27 measured ones by 0.12 mm/s on average, and its splittings were typically a quarter off, and too large for tin(II)."}, "notes": ["The parameters are for atoms at rest. Velocities are for the γ ray of 23.87 keV. The splitting has the sign of eQVzz, for the excited level's tabulated quadrupole moment Q of −132 mb (Stone, IAEA, INDC(NDS)-0833, 2021).", "The isomer shift is against CaSnO₃ or SnO₂, from the density at the nucleus by a straight line that is fitted to the measured shifts of 27 sites. How well it ranks similar crystals hasn't been tested.", "Spin–orbit coupling is left out, which can move the gradients at and beside Sn. In our tests it moved some heavy elements' by next to nothing, and Bi's in Bi₂Se₃ by over half."], "values": {"sites": {"Sn": {"isomer_shift_mm_per_s": 1.93, "quadrupole_splitting_mm_per_s": -1.19, "Vzz_1e21_V_per_m2": 14.0, "asymmetry": 0.43, "Vzz_axis": "along c"}}}, "structure": {"cell": {"a": 7.634, "c": 3.367}, "sites": [["Mg", "3f", 0.3814, 0, 0], ["Pd", "1a", 0, 0, 0], ["Pd", "2d", "1/3", "2/3", 0.5], ["Sn", "3g", 0.7137, 0, 0.5]], "relaxed_in": "r²SCAN", "starting_structure": "a calculated one from the Alexandria database"}, "ground_state": {"method": "r²SCAN", "program": "dft", "energy_above_hull_meV_per_atom": 31, "magnetic_order": "none"}, "notes_on_the_results": {"notes": ["By Löwdin's projections, Sn's valence shell holds 1.58 s and 3.27 p electrons, of which the p orbital along the axis of Vzz holds 0.93 electrons, and the two across it 1.17 each on average. These counts move charge from anions to cations, so they compare only between sites with like neighbours, and to about 0.03 electron. In our tests such counts followed large changes of a gradient, but not always those of about 10%. In a few test crystals an s electron was worth about +3.6 mm/s of shift, and a p electron −0.4.", "The remaining notes are on the crystal's structure and ground state.", "The crystal lies 31 meV per atom above another structure of this formula, one from OQMD in space group F-43m."]}, "run_times": {"this_property": ["r²SCAN single point with electric field gradients (9 atoms, 2,904 k-points): 33 s on 16 vCPUs (Intel Xeon).", "r²SCAN single point with electric field gradients (9 atoms, 1,539 k-points): 63 s on 4 vCPUs (Intel Xeon).", "r²SCAN single point (9 atoms, 735 k-points): 47 s on 4 vCPUs (Intel Xeon).", "Together these used 16 vCPU-minutes."]}}